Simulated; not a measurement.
{"formula": "Mg6MnRh5", "space_group": "Cmmm", "property": "altermagnetism and spin splitting", "method": {"name": "r²SCAN", "program": "dft", "known_error": "Its classing of a given order agreed with a second analysis for all 137 antiferromagnets in our tests, so it is as sure as the calculated order and structure."}, "notes": ["The remaining notes are on the crystal's structure and ground state.", "r²SCAN can give a metal moments that are too large, or that the real one lacks, and can choose the wrong order."], "values": {"is_altermagnet": false, "largest_spin_moment_within_a_sphere_μB": 4.09}, "structure": {"cell": {"a": 4.385, "b": 13.251, "c": 6.259}, "sites": [["Mg", "4k", 0, 0, 0.2676], ["Mg", "8n", 0, 0.3262, 0.2556], ["Mn", "2b", 0.5, 0, 0], ["Rh", "2c", 0.5, 0, 0.5], ["Rh", "4i", 0, 0.1551, 0], ["Rh", "4j", 0, 0.1642, 0.5]], "relaxed_in": "r²SCAN", "starting_structure": "a calculated one from the Alexandria database"}, "ground_state": {"method": "r²SCAN", "program": "dft", "energy_above_hull_meV_per_atom": 13, "magnetic_order": "antiferromagnetic"}, "notes_on_the_results": {"notes": ["In the calculated order, spins are parallel out to 4.39 Å, and opposed in all of the Mn–Mn pairs at 6.26 Å and in all at 6.98 Å. The real crystal's pattern can be another.", "It isn't an altermagnet, since a translation takes one spin's atoms to the other's, which makes the two spins' bands the same at every k-point. None of the orders that were searched is one."]}}